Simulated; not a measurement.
{"formula": "HgZn2Te3", "space_group": "Cc", "property": "infrared spectrum", "method": {"name": "r²SCAN+rVV10, from the harmonic vibrations at Γ and the Born charges, with the response to a field in r²SCAN", "program": "dft", "known_error": "In our tests of r²SCAN on 200 measured infrared and Raman lines of 41 crystals, half of the frequencies were within 1.6% and nine in ten within 7%, soft ones worst, but no intensity was compared with a measurement."}, "notes": ["By symmetry, the optical modes are 16A′ + 17A″, seen in both Raman and infrared spectra.", "Only a few kinds of bond are examined in naming a mode's motion, so it may also stretch others.", "The lines are at their harmonic, transverse frequencies. Stability away from Γ wasn't calculated. Intensities are areas, averaged over directions and for a mole of the formula as it's written. A relative one has the largest as 100. Brackets give the direction of the field that is absorbed. Only the main shares of the kinetic energy are given.", "The values leave out spin–orbit coupling.", "The remaining notes are on the crystal's structure and ground state.", "Without spin–orbit coupling, a narrow gap in r²SCAN+rVV10 of a compound of Sb, Te, Hg or Tl can be too wide as well as too narrow.", "With spin–orbit coupling a gap in r²SCAN+rVV10 is usually too narrow, so it needn't be nearer the real one than the gap without."], "values": {"infrared_active_lines": 33, "strongest_line_cm-1": 174, "its_intensity_km_per_mol": 165, "total_intensity_km_per_mol": 844, "highest_polar_longitudinal_frequency_cm-1": 199, "lines": [{"frequency_cm-1": 26, "symmetry": "A″ (∥ b)", "relative_intensity": 0, "raman_active": true, "kinetic_energy": "Hg 63%, Te 32%"}, {"frequency_cm-1": 27, "symmetry": "A′ (⊥ b)", "relative_intensity": 0, "raman_active": true, "kinetic_energy": "Hg 59%, Te 33%"}, {"frequency_cm-1": 34, "symmetry": "A″ (∥ b)", "relative_intensity": 0, "raman_active": true, "kinetic_energy": "Hg 56%, Te 32%"}, {"frequency_cm-1": 37, "symmetry": "A′ (⊥ b)", "relative_intensity": 3, "raman_active": true, "kinetic_energy": "Hg 42%, Te 38%, Zn 20%"}, {"frequency_cm-1": 44, "symmetry": "A′ (⊥ b)", "relative_intensity": 3, "raman_active": true, "kinetic_energy": "Te 41%, Hg 31%, Zn 28%"}, {"frequency_cm-1": 49, "symmetry": "A″ (∥ b)", "relative_intensity": 3, "raman_active": true, "kinetic_energy": "Te 42%, Hg 30%, Zn 28%"}, {"frequency_cm-1": 54, "symmetry": "A″ (∥ b)", "relative_intensity": 1, "raman_active": true, "kinetic_energy": "Te 42%, Zn 37%, Hg 21%"}, {"frequency_cm-1": 57, "symmetry": "A′ (⊥ b)", "relative_intensity": 0, "raman_active": true, "kinetic_energy": "Te 47%, Zn 37%, Hg 17%"}, {"frequency_cm-1": 64, "symmetry": "A′ (⊥ b)", "relative_intensity": 2, "raman_active": true, "kinetic_energy": "Te 49%, Zn 42%"}, {"frequency_cm-1": 67, "symmetry": "A″ (∥ b)", "relative_intensity": 0, "raman_active": true, "kinetic_energy": "Te 49%, Zn 44%"}, {"frequency_cm-1": 111, "symmetry": "A″ (∥ b)", "relative_intensity": 5, "raman_active": true, "kinetic_energy": "Te 41%, Hg 34%, Zn 26%"}, {"frequency_cm-1": 111, "symmetry": "A′ (⊥ b)", "relative_intensity": 13, "raman_active": true, "kinetic_energy": "Te 56%, Hg 24%, Zn 20%"}, {"frequency_cm-1": 120, "symmetry": "A″ (∥ b)", "relative_intensity": 0, "raman_active": true, "kinetic_energy": "Te 62%, Zn 20%, Hg 17%"}, {"frequency_cm-1": 122, "symmetry": "A′ (⊥ b)", "relative_intensity": 12, "raman_active": true, "kinetic_energy": "Te 57%, Zn 23%, Hg 20%"}, {"frequency_cm-1": 123, "symmetry": "A″ (∥ b)", "relative_intensity": 2, "raman_active": true, "kinetic_energy": "Te 86%"}, {"frequency_cm-1": 127, "symmetry": "A′ (⊥ b)", "relative_intensity": 21, "raman_active": true, "kinetic_energy": "Te 87%"}, {"frequency_cm-1": 130, "symmetry": "A″ (∥ b)", "relative_intensity": 29, "raman_active": true, "kinetic_energy": "Te 73%, Hg 18%"}, {"frequency_cm-1": 134, "symmetry": "A′ (⊥ b)", "relative_intensity": 21, "raman_active": true, "kinetic_energy": "Te 75%, Hg 19%"}, {"frequency_cm-1": 136, "symmetry": "A″ (∥ b)", "relative_intensity": 0, "raman_active": true, "kinetic_energy": "Te 85%"}, {"frequency_cm-1": 138, "symmetry": "A′ (⊥ b)", "relative_intensity": 24, "raman_active": true, "kinetic_energy": "Te 86%"}, {"frequency_cm-1": 143, "symmetry": "A″ (∥ b)", "relative_intensity": 2, "raman_active": true, "kinetic_energy": "Te 86%"}, {"frequency_cm-1": 164, "symmetry": "A″ (∥ b)", "relative_intensity": 18, "raman_active": true, "kinetic_energy": "Zn 73%, Te 27%", "motion": "stretches Zn–Te"}, {"frequency_cm-1": 168, "symmetry": "A′ (⊥ b)", "relative_intensity": 34, "raman_active": true, "kinetic_energy": "Zn 72%, Te 27%", "motion": "stretches Zn–Te"}, {"frequency_cm-1": 171, "symmetry": "A″ (∥ b)", "relative_intensity": 13, "raman_active": true, "kinetic_energy": "Zn 73%, Te 26%", "motion": "stretches Zn–Te"}, {"frequency_cm-1": 171, "symmetry": "A′ (⊥ b)", "relative_intensity": 7, "raman_active": true, "kinetic_energy": "Zn 65%, Te 35%", "motion": "stretches Zn–Te"}, {"frequency_cm-1": 173, "symmetry": "A″ (∥ b)", "relative_intensity": 5, "raman_active": true, "kinetic_energy": "Zn 66%, Te 34%", "motion": "stretches Zn–Te"}, {"frequency_cm-1": 174, "symmetry": "A′ (⊥ b)", "relative_intensity": 100, "raman_active": true, "kinetic_energy": "Zn 67%, Te 33%", "motion": "stretches Zn–Te"}, {"frequency_cm-1": 176, "symmetry": "A″ (∥ b)", "relative_intensity": 10, "raman_active": true, "kinetic_energy": "Zn 56%, Te 43%", "motion": "stretches Zn–Te"}, {"frequency_cm-1": 178, "symmetry": "A′ (⊥ b)", "relative_intensity": 33, "raman_active": true, "kinetic_energy": "Zn 61%, Te 39%", "motion": "stretches Zn–Te"}, {"frequency_cm-1": 179, "symmetry": "A″ (∥ b)", "relative_intensity": 69, "raman_active": true, "kinetic_energy": "Zn 58%, Te 42%", "motion": "stretches Zn–Te"}, {"frequency_cm-1": 180, "symmetry": "A′ (⊥ b)", "relative_intensity": 19, "raman_active": true, "kinetic_energy": "Zn 54%, Te 46%", "motion": "stretches Zn–Te"}, {"frequency_cm-1": 186, "symmetry": "A′ (⊥ b)", "relative_intensity": 48, "raman_active": true, "kinetic_energy": "Zn 55%, Te 45%", "motion": "stretches Zn–Te"}, {"frequency_cm-1": 186, "symmetry": "A″ (∥ b)", "relative_intensity": 13, "raman_active": true, "kinetic_energy": "Zn 56%, Te 44%", "motion": "stretches Zn–Te"}]}, "structure": {"cell": {"a": 7.609, "b": 13.22, "c": 7.603, "beta": 109.23}, "sites": [["Hg", "4a", 0, 0.0868, 0], ["Zn", "4a", 0.0021, 0.2538, 0.5027], ["Zn", "4a", 0.0018, 0.417, 0.0013], ["Te", "4a", 0.1088, 0.418, 0.3689], ["Te", "4a", 0.1344, 0.2604, 0.871], ["Te", "4a", 0.1372, 0.0925, 0.3911]], "relaxed_in": "r²SCAN+rVV10", "starting_structure": "a calculated one from the Alexandria database"}, "ground_state": {"method": "r²SCAN+rVV10", "program": "dft", "energy_above_hull_meV_per_atom": 4, "magnetic_order": "none"}, "notes_on_the_results": {"notes": ["The Born charges, as means over directions and each element's atoms, are 2.66 for Hg, 2.07 for Zn and −2.27 for Te."]}, "run_times": {"this_property": ["r²SCAN+rVV10 finite-difference Γ-point phonons with their ground state (12 atoms, 4×4×4 k-mesh): 4.0 min on 16 vCPUs (AMD EPYC).", "r²SCAN DFPT permittivity and Born charges with their ground state (12 atoms, 4×4×4 k-mesh, further k-points of its own for the field's response): 2.6 min on 16 vCPUs (AMD EPYC).", "Together these used 1.8 vCPU-hours."]}}